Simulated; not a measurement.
{"formula": "La3RuSn", "space_group": "Pm", "property": "Mössbauer parameters", "of": {"nucleus": "119Sn"}, "method": {"name": "r²SCAN", "program": "dft", "known_error": "In our tests its isomer shifts missed 27 measured ones by 0.12 mm/s on average, and its splittings were typically a quarter off, and too large for tin(II)."}, "notes": ["The parameters are for atoms at rest. Velocities are for the γ ray of 23.87 keV. The splitting has the sign of eQVzz, for the excited level's tabulated quadrupole moment Q of −132 mb (Stone, IAEA, INDC(NDS)-0833, 2021). A site's number counts its element's sites in the structure's order.", "The hyperfine field rests on the calculated magnetic order, leaves out its orbital and dipolar parts, and isn't given as a value. At Sb in Pd₂MnSb it was 15% too large (Phys. Rev. C 13, OSTI 7362589).", "The isomer shift is against CaSnO₃ or SnO₂, from the density at the nucleus by a straight line that is fitted to the measured shifts of 27 sites. How well it ranks similar crystals hasn't been tested.", "Spin–orbit coupling is left out, which can move the gradients at and beside Sn. In our tests it moved some heavy elements' by next to nothing, and Bi's in Bi₂Se₃ by over half.", "The gradients are those of the magnetic state, whose order, uneven filling of the orbitals or slight distortion can give a site a gradient or an asymmetry that the structure's symmetry forbids."], "caution": "The crystal's structure or ground state is in some doubt; see the notes after the results.", "structure": {"cell": {"a": 8.479, "b": 4.77, "c": 8.607, "beta": 118.33}, "sites": [["La", "1a", 0, 0, 0], ["La", "1a", 0.1701, 0, 0.5585], ["La", "1a", 0.5582, 0, 0.1509], ["La", "1b", 0.3272, 0.5, 0.3194], ["La", "1b", 0.5923, 0.5, 0.8354], ["La", "1b", 0.8239, 0.5, 0.5861], ["Ru", "1a", 0.4466, 0, 0.4274], ["Ru", "1a", 0.7223, 0, 0.7372], ["Sn", "1b", 0.2411, 0.5, 0.8894], ["Sn", "1b", 0.8992, 0.5, 0.2505]], "relaxed_in": "r²SCAN", "starting_structure": "a calculated one from the Open Quantum Materials Database"}, "values": {"sites": {"Sn1": {"isomer_shift_mm_per_s": 1.88, "quadrupole_splitting_mm_per_s": 0.3, "Vzz_1e21_V_per_m2": -3.53, "asymmetry": 0.26, "Vzz_axis": "at 34° to its shortest bond (to La)", "contact_hyperfine_field_T": null}, "Sn2": {"isomer_shift_mm_per_s": 1.88, "quadrupole_splitting_mm_per_s": 0.25, "Vzz_1e21_V_per_m2": -3.06, "asymmetry": 0.06, "Vzz_axis": "at 32° to its shortest bond (to La)", "contact_hyperfine_field_T": null}}, "mean_isomer_shift_mm_per_s": 1.88}, "ground_state": {"method": "r²SCAN", "program": "dft", "energy_above_hull_meV_per_atom": 26, "magnetic_order": "ferromagnetic", "kind_of_order_is_decided_in_this_method": false}, "notes_on_the_results": {"notes": ["At Sn1 the calculation gives a contact hyperfine field of +1.6 T, counted as positive along the crystal's net spin moment.", "At Sn2 the calculation gives a contact hyperfine field of +1.7 T, counted as positive along the crystal's net spin moment.", "By Löwdin's projections, Sn1's valence shell holds 1.39 s and 3.19 p electrons, of which the p orbital along the axis of Vzz holds 1.06 electrons, and the two across it 1.07 each on average; Sn2's valence shell holds 1.39 s and 3.19 p electrons, of which the p orbital along the axis of Vzz holds 1.06 electrons, and the two across it 1.07 each on average. These counts move charge from anions to cations, so they compare only between sites with like neighbours, and to about 0.03 electron. In our tests an imbalance of under 0.2 electron followed the gradient poorly. In a few test crystals an s electron was worth about +3.6 mm/s of shift, and a p electron −0.4.", "The remaining notes are on the crystal's structure and ground state.", "The crystal lies 26 meV per atom above another structure of this formula, one built by analogy with a form of La₃RhSn, in space group Pnma.", "The magnetic order is undecided, since a rougher run with opposed spins, which are slight within the atomic spheres, ended near or below parallel spins and wasn't followed up. DFT often gives a metal weak moments that the real one lacks, so this one's may not be real."]}, "run_times": {"this_property": ["r²SCAN single point with electric field gradients, 2 runs (10 atoms, spin-polarised): 2.9 min (672 k-points) and 6.5 min (1,296 k-points) on 16 vCPUs (AMD EPYC).", "r²SCAN single point (10 atoms, 288 k-points, spin-polarised): 2.1 min on 16 vCPUs (AMD EPYC).", "Together these used 3.1 vCPU-hours."]}}